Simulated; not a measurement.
{"formula": "C5H10N2O5", "space_group": "C2/c", "property": "effective masses", "method": {"name": "r²SCAN+rVV10 without spin–orbit coupling or phonons, as the bare bands' conductivity masses, averaged over each edge's carriers at 300 K", "program": "The DFT code and BoltzTraP2 26.3.1"}, "notes": ["A carrier's mass is the harmonic mean over directions.", "The distance to the next band is the least at one k-point, among the states within 0.1 eV of the edge.", "A density-of-states mass gives the effective density of states at 300 K, and can lie under the conductivity mass where a band isn't parabolic.", "Values are capped at 50 mₑ. A heavier mass is only rough, and the interpolation's noise can make it far too light.", "Coordinates of k are in the reciprocal axes of the conventional cell.", "The remaining notes are on the crystal's structure and ground state.", "In a crystal of molecules, the gap in r²SCAN+rVV10 was typically 35 to 45% narrower than by G₀W₀ in our tests."], "values": {"electron_mass_mₑ": 5.0, "electron_masses_by_direction_mₑ": {"at 31° from the normal to the ab plane": 3.2, "at 13° from [101]": 6.1, "along b": 7.9}, "electron_density_of_states_mass_mₑ": 6.8, "effective_density_of_conduction_states_at_300_K_per_cm3": 4.5e+20, "conduction_bottom_at": "zone-boundary point k = (1, 0, 0)", "distance_to_the_next_conduction_band_eV": 0.05, "hole_mass_mₑ": 19, "hole_masses_by_direction_mₑ": {"at 4° from c": 14, "along b": 15, "at 4° from the normal to the bc plane": "over 50"}, "hole_density_of_states_mass_mₑ": 17, "effective_density_of_valence_states_at_300_K_per_cm3": 1.8e+21, "valence_top_at": "Γ", "distance_to_the_next_valence_band_eV": 0.0}, "structure": {"cell": {"a": 18.584, "b": 6.438, "c": 6.179, "beta": 89.49}, "sites": [["C", "4e", 0, 0.2473, 0.25], ["C", "8f", 0.1601, 0.1256, 0.9161], ["C", "8f", 0.2169, 0.2887, 0.9418], ["H", "8f", 0.0583, 0.5062, 0.3368], ["H", "8f", 0.0615, 0.0887, 0.8238], ["H", "8f", 0.0954, 0.2641, 0.4], ["H", "8f", 0.1933, 0.4234, 0.0232], ["H", "8f", 0.2314, 0.3399, 0.778], ["O", "4e", 0, 0.0499, 0.25], ["O", "8f", 0.0976, 0.2041, 0.8561], ["O", "8f", 0.17, 0.0605, 0.4418], ["N", "8f", 0.0529, 0.3502, 0.3487]], "relaxed_in": "r²SCAN+rVV10", "starting_structure": "a measured one from the Crystallography Open Database"}, "ground_state": {"method": "r²SCAN+rVV10", "program": "dft", "energy_above_hull_meV_per_atom": 90, "magnetic_order": "none"}, "notes_on_the_results": {"notes": ["The valence band comes within 0.02 eV of its top at the zone-boundary point k = (1, 0, 0) too.", "Holes, whose edge lies at Γ: 14.1 mₑ at 4° from c, 14.6 along b and 70 at 4° from the normal to the bc plane, with a harmonic mean of 19.5. Their band comes within 0.02 eV of that edge at the zone-boundary point k = (1, 0, 0), where the gap counts as direct. Their density-of-states mass, with all bands and valleys, is 17.4 mₑ. At the edge's own wavevector, the next band lies 0.11 eV lower. Among the states within 0.1 eV of the edge, that vertical distance falls to zero.", "The remaining notes are on the crystal's structure and ground state.", "Its volume ends 6% smaller than in the measured structure from which it began. The calculation leaves out thermal and zero-point expansion."], "on_the_method": {"known_error": "We have no test on crystals of molecules or on bands as narrow as its electrons' and holes', whose masses depend strongly on the functional, and whose real carriers often hop as small polarons."}}, "run_times": {"this_property": ["r²SCAN+rVV10 single point with band energies, 6 runs (44 atoms, 24 k-points): from 4 s (bands at 2 k-points) to 24 s (bands at 164 k-points) on 16 vCPUs, summing to 88 s.", "BoltzTraP2, band interpolation and Boltzmann transport (44 atoms, 11 bands, 465 irreducible k-points): 5 s on 4 vCPUs (AMD EPYC).", "Together these used 24 vCPU-minutes."]}}